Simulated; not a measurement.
{"material": "amorphous SiO₂/largely crystalline HfO₂ with an oxide layer of 50% Ho and 50% Lu", "family": "dipole layers between amorphous silica and largely crystalline hafnia", "design": {"dopant": "Lu", "codopant": "Ho", "share": 50}, "added_cations_1e14_per_cm2": {"Ho": 3.63, "Lu": 3.63}, "method": "Learned potentials made this structure. NEP89 quenched the two films, and PET-MAD relaxed them, and then, with every mass set to 25 u, melted the middle of the stack at 5000 K, held it at 3200 K for 4.5 ps, cooled it to 1400 K in 9 ps and then to 100 K, and relaxed it. r²SCAN in our DFT code at 500 eV (PAW, Γ point, dipole correction) then relaxed it for up to 12 steps, towards 0.12 eV/Å. Atoms tagged 0 stayed where the potentials put them, and those tagged 2 moved as one body. The undoped stacks' and crystalline oxides' values were calculated beforehand in our DFT code, with the same PAW files. A threshold shift is the vacuum step of a blank, which is the same stack with a layer of HfO₂, less this stack's. The learned potential is poor for open 4f shells, so it melted Y in place of Ho, and only the DFT relaxation tells the two apart. There Ho is trivalent, with its 4f electrons held in the core, so their levels are left out of the gap.", "check_against_measurements": "This method missed its check: for six elements, differences between mean shifts were 0.32 V off, where 0.25 was allowed and predicting no change gives 0.44. That supports a large change's direction, and not its size. The other quantities are unchecked. No measured shift was compared for Ho. No measured shift was compared for Lu.", "limits": "There is no silicon channel, gate metal or fixed charge, and the layer was put at the interface by hand. The potentials have no explicit long-range electrostatics. PET-MAD's energies favour large dipoles more than r²SCAN's do, so it probably exaggerates differences between layers. The slab's free faces can set its gap. The melt's height is fixed by an assumed volume for each oxide, which the added thickness mostly repeats.", "note": "This is one small glass. Its step scatters from glass to glass by 0.6 to 1.2 V, depending on the layer, so only the mean of many is a prediction. A state's shares are as our DFT code divides it among the atoms, and another division would give other shares.", "caution": "Some of these results are doubtful; see the notes after them.", "zero_of_the_shifts": "The blank only adds HfO₂ to HfO₂, which should shift nothing, yet its vacuum step lies 0.26 ± 0.05 V from that of the stack with no layer, for an unknown cause. So the zero of these shifts is unsure by about that much, and those from the blank were mostly more negative than the measured ones. This layer's mean shift is negative from the blank and positive from the stack with no layer, so the calculation doesn't show which way it moves a threshold.", "threshold_shift_of_all_cells_V": {"mean": -0.219, "standard_error": 0.072, "cells": 128, "mean_from_the_stack_with_no_layer": 0.046}, "r2SCAN": {"vacuum_step_hafnia_less_silica_eV": -1.223, "slab_gap_eV": 3.815, "highest_filled_state_shares": {"O": 0.81, "Si": 0.0, "Hf": 0.0, "Lu": 0.17, "Ho": 0.02}, "lowest_empty_state_shares": {"O": 0.4, "Si": 0.0, "Hf": 0.6, "Lu": 0.0, "Ho": 0.0}, "threshold_shift_V": 0.475, "largest_force_left_eV_per_angstrom": 0.327, "dopants": {"Ho": {"effective_coordination_number": 5.51, "oxygen_bond_angstrom": 2.255, "share_of_its_oxygens_on_Si": 0.26, "share_of_its_oxygens_on_Hf": 0.68}, "Lu": {"effective_coordination_number": 4.65, "oxygen_bond_angstrom": 2.16, "share_of_its_oxygens_on_Si": 0.13, "share_of_its_oxygens_on_Hf": 0.67}}, "Si_O_Si_bridges": 45, "oxygens_on_one_Si": 6, "O_O_bonds": 0}, "structure_from_the_learned_potentials": {"cell_angstrom": [10.5, 10.5, 29.0], "elements": "O Si Si O Si Si O O O O O O O O Si Si O Si O O Si O Si O O O O O O O O O Si Si Si Si O Si O O O O O O O O O Si Si Si O O Si O Si Si Si O O Si O Si O O O O O O O O Si O O O O Hf O Hf Hf O O Hf O O Hf O O O O O O O O O Hf O O O O Hf Hf O Hf Hf Hf O O Hf O Hf O O Hf Hf Hf O Hf O Hf Hf O Hf O O O O O O O O O O O O Hf O O Hf O O Hf Hf O O Lu Ho O Ho O O O O Ho O O O Ho O O Lu O Lu Lu O", "tags": "00111101010010011110101010000111100000111001111110000100010111100000100121211221211121122222111212121221122221222221121211111112212111122221121211111111111111111111", "positions_angstrom": [[3.792, 8.636, 7.614], [7.759, 6.128, 5.881], [9.663, 1.083, 9.311], [4.928, 9.297, 12.332], [10.364, 8.755, 8.798], [1.899, 9.439, 10.958], [2.529, 9.743, 5.685], [4.356, 5.098, 9.863], [0.84, 8.974, 7.488], [9.567, 7.361, 8.921], [9.82, 1.981, 8.017], [0.315, 0.647, 5.997], [0.773, 8.732, 10.103], [5.934, 2.507, 5.591], [5.158, 8.145, 8.355], [4.403, 10.496, 13.321], [8.238, 4.813, 14.058], [3.19, 1.068, 9.065], [3.982, 1.347, 12.461], [5.305, 6.587, 7.973], [0.496, 1.183, 11.991], [7.894, 6.068, 7.492], [4.614, 5.064, 11.487], [7.062, 10.428, 5.545], [6.49, 3.143, 9.587], [6.581, 5.103, 5.433], [7.075, 1.338, 7.743], [5.059, 8.904, 5.308], [7.426, 7.683, 5.472], [5.005, 8.255, 9.95], [2.748, 8.228, 11.598], [6.229, 0.643, 10.31], [7.968, 3.446, 10.18], [0.003, 4.905, 6.02], [1.467, 10.311, 6.77], [2.9, 5.617, 5.814], [6.392, 8.9, 7.613], [5.436, 4.038, 5.898], [3.514, 4.011, 12.044], [4.562, 6.604, 11.991], [8.559, 1.898, 10.153], [0.161, 3.307, 5.867], [8.515, 2.015, 5.694], [5.949, 4.605, 12.296], [8.178, 9.309, 12.374], [0.401, 1.141, 10.349], [3.019, 2.309, 10.12], [7.251, 4.022, 13.051], [6.1, 1.584, 9.04], [7.073, 1.446, 6.124], [10.377, 5.223, 7.619], [4.625, 1.343, 8.322], [3.629, 8.592, 5.978], [8.728, 4.734, 9.551], [6.535, 8.962, 5.974], [9.963, 1.967, 6.397], [4.356, 5.309, 8.238], [9.664, 1.416, 12.831], [9.2, 5.596, 5.299], [3.059, 2.488, 11.747], [2.956, 10.276, 10.05], [4.363, 8.1, 11.424], [9.363, 10.043, 8.908], [1.372, 5.433, 5.346], [4.016, 4.548, 5.227], [2.956, 5.472, 7.44], [5.168, 4.098, 7.514], [2.117, 0.875, 7.843], [8.17, 3.667, 11.757], [3.246, 7.139, 5.406], [9.157, 5.873, 8.472], [5.822, 0.325, 14.015], [4.281, 7.555, 23.773], [4.229, 4.378, 19.982], [0.784, 10.369, 23.728], [6.068, 10.48, 19.505], [4.298, 9.281, 20.078], [0.783, 3.749, 22.238], [4.284, 9.001, 22.251], [8.064, 2.634, 16.262], [6.036, 5.164, 21.756], [2.342, 5.349, 19.69], [5.552, 6.533, 18.273], [3.208, 10.033, 14.3], [4.283, 3.748, 22.24], [0.731, 7.039, 16.615], [2.651, 2.8, 16.066], [6.035, 10.414, 21.766], [0.782, 5.114, 23.713], [7.781, 10.368, 23.727], [7.785, 5.115, 23.713], [2.534, 5.163, 21.757], [7.86, 3.904, 20.129], [9.555, 9.104, 18.055], [2.737, 0.159, 19.596], [7.781, 2.311, 23.769], [6.215, 3.6, 18.178], [7.781, 7.555, 23.772], [7.33, 0.658, 17.562], [6.032, 6.41, 23.343], [6.591, 1.29, 15.665], [4.281, 2.309, 23.771], [0.783, 9.002, 22.253], [9.59, 0.203, 16.61], [8.036, 2.557, 18.356], [2.534, 2.634, 21.956], [9.533, 7.888, 21.961], [7.783, 9.002, 22.252], [9.532, 10.414, 21.772], [6.175, 5.097, 19.511], [6.032, 7.888, 21.96], [2.532, 10.415, 21.769], [9.532, 6.409, 23.343], [9.531, 1.167, 23.352], [2.533, 6.41, 23.343], [2.127, 1.611, 18.334], [9.556, 5.13, 19.667], [0.783, 2.311, 23.768], [9.321, 10.38, 19.725], [6.032, 1.163, 23.35], [9.804, 1.29, 18.379], [0.962, 8.065, 18.244], [4.793, 1.345, 16.455], [0.033, 7.313, 13.938], [0.81, 4.06, 20.194], [2.558, 9.509, 17.882], [2.753, 7.164, 18.969], [9.532, 2.636, 21.958], [4.287, 10.367, 23.725], [2.367, 4.464, 17.963], [4.284, 5.114, 23.714], [0.419, 6.589, 19.494], [4.509, 1.27, 19.447], [7.07, 2.561, 13.793], [4.209, 7.995, 17.838], [9.534, 5.163, 21.756], [6.031, 2.635, 21.957], [7.782, 3.75, 22.239], [2.534, 7.889, 21.961], [1.562, 2.349, 12.367], [0.981, 3.308, 17.023], [2.533, 1.165, 23.351], [7.722, 9.121, 20.036], [0.783, 7.555, 23.772], [9.046, 8.841, 14.104], [4.053, 2.891, 17.918], [0.273, 1.666, 15.92], [2.512, 0.687, 16.078], [5.836, 9.18, 17.92], [0.546, 9.636, 15.68], [8.265, 7.678, 15.855], [7.964, 6.267, 19.15], [7.366, 0.642, 12.167], [0.812, 9.567, 20.023], [8.352, 0.209, 15.06], [7.713, 1.223, 19.952], [1.88, 8.074, 14.833], [1.225, 10.224, 12.228], [0.152, 4.236, 15.479], [9.357, 2.796, 14.565], [9.615, 3.948, 18.065], [9.634, 6.088, 15.338], [7.55, 7.897, 17.869], [3.614, 7.666, 16.058]]}, "structure_after_r2SCAN": {"cell_angstrom": [10.5, 10.5, 29.0], "elements": "O Si Si O Si Si O O O O O O O O Si Si O Si O O Si O Si O O O O O O O O O Si Si Si Si O Si O O O O O O O O O Si Si Si O O Si O Si Si Si O O Si O Si O O O O O O O O Si O O O O Hf O Hf Hf O O Hf O O Hf O O O O O O O O O Hf O O O O Hf Hf O Hf Hf Hf O O Hf O Hf O O Hf Hf Hf O Hf O Hf Hf O Hf O O O O O O O O O O O O Hf O O Hf O O Hf Hf O O Lu Ho O Ho O O O O Ho O O O Ho O O Lu O Lu Lu O", "tags": "00111101010010011110101010000111100000111001111110000100010111100000100121211221211121122222111212121221122221222221121211111112212111122221121211111111111111111111", "positions_angstrom": [[3.792, 8.636, 7.614], [7.759, 6.128, 5.881], [9.688, 1.076, 9.307], [4.966, 9.331, 12.314], [10.373, 8.752, 8.8], [1.912, 9.46, 10.947], [2.529, 9.743, 5.685], [4.331, 5.134, 9.85], [0.84, 8.974, 7.488], [9.574, 7.36, 8.919], [9.82, 1.981, 8.017], [0.315, 0.647, 5.997], [0.802, 8.728, 10.092], [5.934, 2.507, 5.591], [5.158, 8.145, 8.355], [4.55, 10.635, 13.198], [8.323, 5.055, 13.894], [3.19, 1.095, 9.056], [4.173, 1.46, 12.286], [5.305, 6.587, 7.973], [0.562, 1.198, 11.961], [7.894, 6.068, 7.492], [4.639, 5.142, 11.454], [7.062, 10.428, 5.545], [6.518, 3.154, 9.581], [6.581, 5.103, 5.433], [7.075, 1.338, 7.743], [5.059, 8.904, 5.308], [7.426, 7.683, 5.472], [4.99, 8.27, 9.943], [2.758, 8.274, 11.628], [6.24, 0.663, 10.292], [7.994, 3.461, 10.175], [0.003, 4.905, 6.02], [1.467, 10.311, 6.77], [2.9, 5.617, 5.814], [6.392, 8.9, 7.613], [5.436, 4.038, 5.898], [3.591, 4.061, 12.041], [4.545, 6.655, 12.002], [8.592, 1.914, 10.137], [0.161, 3.307, 5.867], [8.515, 2.015, 5.694], [6.08, 4.783, 12.09], [8.147, 9.502, 12.126], [0.444, 1.136, 10.323], [3.011, 2.376, 10.059], [7.286, 4.214, 12.996], [6.099, 1.595, 9.029], [7.073, 1.446, 6.124], [10.377, 5.223, 7.619], [4.625, 1.343, 8.322], [3.629, 8.592, 5.978], [8.74, 4.764, 9.58], [6.535, 8.962, 5.974], [9.963, 1.967, 6.397], [4.356, 5.309, 8.238], [9.73, 1.508, 12.767], [9.2, 5.596, 5.299], [3.142, 2.555, 11.679], [2.966, 10.318, 10.061], [4.372, 8.144, 11.428], [9.38, 10.044, 8.904], [1.372, 5.433, 5.346], [4.016, 4.548, 5.227], [2.956, 5.472, 7.44], [5.168, 4.098, 7.514], [2.117, 0.875, 7.843], [8.222, 3.62, 11.771], [3.246, 7.139, 5.406], [9.157, 5.873, 8.472], [5.992, 0.408, 13.879], [4.555, 8.253, 23.398], [4.49, 5.02, 19.594], [1.058, 11.068, 23.353], [6.327, 11.179, 19.152], [4.595, 9.977, 19.752], [1.057, 4.448, 21.863], [4.558, 9.699, 21.876], [8.639, 2.698, 15.834], [6.309, 5.863, 21.381], [2.586, 5.999, 19.284], [5.799, 7.181, 17.994], [3.292, 10.359, 14.138], [4.556, 4.447, 21.865], [0.926, 7.485, 16.409], [2.953, 3.362, 15.724], [6.309, 11.112, 21.391], [1.056, 5.813, 23.338], [8.055, 11.067, 23.352], [8.059, 5.814, 23.338], [2.807, 5.861, 21.382], [8.154, 4.531, 19.726], [9.719, 9.742, 17.727], [3.046, 0.824, 19.266], [8.054, 3.009, 23.394], [6.522, 4.267, 17.724], [8.054, 8.254, 23.397], [7.313, 1.452, 17.43], [6.306, 7.109, 22.968], [6.784, 1.578, 15.415], [4.555, 3.007, 23.396], [1.057, 9.701, 21.878], [9.884, 0.781, 16.24], [8.294, 3.191, 17.995], [2.807, 3.333, 21.581], [9.807, 8.586, 21.586], [8.057, 9.7, 21.877], [9.805, 11.113, 21.396], [6.438, 5.716, 19.15], [6.306, 8.586, 21.585], [2.806, 11.114, 21.394], [9.806, 7.108, 22.968], [9.805, 1.866, 22.977], [2.806, 7.109, 22.968], [2.37, 2.235, 17.958], [9.828, 5.824, 19.28], [1.057, 3.009, 23.393], [9.588, 11.052, 19.364], [6.306, 1.862, 22.975], [10.082, 1.937, 17.956], [1.244, 8.801, 17.829], [4.982, 1.841, 16.119], [-0.11, 7.79, 13.958], [1.039, 4.715, 19.801], [2.982, 10.173, 17.599], [2.992, 7.823, 18.607], [9.806, 3.334, 21.582], [4.561, 11.065, 23.35], [2.604, 5.03, 17.6], [4.558, 5.813, 23.338], [0.655, 7.283, 19.11], [4.762, 1.982, 19.102], [6.928, 2.828, 13.762], [4.447, 8.602, 17.446], [9.807, 5.861, 21.381], [6.305, 3.334, 21.582], [8.055, 4.448, 21.864], [2.807, 8.587, 21.586], [1.651, 2.357, 12.329], [1.302, 3.765, 16.676], [2.806, 1.864, 22.976], [7.967, 9.834, 19.697], [1.057, 8.254, 23.397], [8.582, 8.799, 13.974], [4.345, 3.512, 17.51], [0.684, 2.083, 15.423], [2.81, 1.185, 15.83], [6.058, 9.84, 17.53], [1.009, 10.085, 15.877], [8.168, 7.693, 15.815], [8.179, 6.936, 18.984], [7.447, 0.856, 12.052], [1.089, 10.253, 19.623], [8.393, 0.139, 15.075], [8.067, 1.933, 19.642], [1.877, 8.536, 14.594], [1.248, 10.234, 12.231], [0.517, 4.682, 15.045], [9.778, 3.291, 14.12], [9.801, 4.755, 17.534], [9.829, 6.391, 15.487], [7.734, 8.514, 17.685], [3.672, 8.14, 15.766]]}, "notes_on_the_results": {"known_limit": "Where our DFT code holds a lanthanide's 4f shell in the core, it uses pslibrary's PAW files with an added f projector. That projector was set by agreement with VASP, so a repeat in VASP isn't wholly independent. "}, "run_times": ["melt and quench of 2 cells with the learned potential PET-MAD, 64 runs (164 atoms): 3,390 to 8,119 s each on 4 vCPUs (AMD EPYC).", "r²SCAN relaxation in our DFT code, 128 runs (164 atoms): 139 to 1,400 s each on 16 vCPUs (AMD EPYC, Intel Xeon).", "HSE06 single point in our DFT code, 4 runs (164 atoms): 642 to 1,086 s each on 16 vCPUs (AMD EPYC, Intel Xeon)."]}